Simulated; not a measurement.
{"formula": "MoMnCo2", "space_group": "P4/mmm", "property": "magnetic moments under pressure", "method": {"name": "r²SCAN, from cells of slightly less and more volume with the shape and atoms relaxed, at 0 K", "program": "dft", "known_error": "In our tests of r²SCAN on three strongly magnetic metals, the net moment's fall with pressure was within 12% of the measured one in two of them, but three times too small in YFe₂, and in 29 crystals whose d ln m/d ln V was 1 or more, another meta-GGA found no magnetic order in half, and typically differed by a factor of two in the rest."}, "notes": ["The remaining notes are on the crystal's structure and ground state.", "r²SCAN puts the magnetic metals Cr, Fe and Co too low in energy beside many of their compounds, so one that has been made can seem unstable, most of all where that element is among its competing phases.", "r²SCAN can give a metal moments that are too large, or that the real one lacks, and can choose the wrong order."], "caution": "The crystal's structure or ground state is in some doubt; see the notes after the results.", "structure": {"cell": {"a": 4.21, "c": 2.881}, "sites": [["Mo", "1a", 0, 0, 0], ["Mn", "1c", 0.5, 0.5, 0], ["Co", "2e", 0, 0.5, 0.5]], "relaxed_in": "r²SCAN", "starting_structure": "a calculated one from the Alexandria database"}, "values": {"log_moment_slope_with_log_volume": 0.44, "hydrostatic_bulk_modulus_GPa": 200}, "ground_state": {"method": "r²SCAN", "program": "dft", "energy_above_hull_meV_per_atom": 116, "magnetic_order": "ferromagnetic"}, "notes_on_the_results": {"notes": ["With 2% less and more volume (steps of 0.02 in ln V), and the shape and atoms relaxed, in the same magnetic order, the pressure changes by +4.19 and −3.81 GPa, which is a bulk modulus of 200 GPa. Each 1% of volume changes a by 0.36% and c by 0.28%.", "The integral of the spin density's size, which is 1.85 μB per atom, changes by −0.88% when squeezed and by +0.89% when stretched, so d ln m/d ln V is 0.44. The net moment changes by −0.031 and +0.029 μB per formula unit.", "The remaining notes are on the crystal's structure and ground state.", "The crystal's relaxation moved far from the starting structure."]}, "run_times": {"this_property": ["r²SCAN relaxation in a fixed cell, 5 runs (4 atoms, 3,872 k-points, spin-polarised, 1 step): 8 to 20 s each on 16 vCPUs, summing to 78 s."]}}